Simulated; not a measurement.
{"formula": "CrTi2O5", "space_group": "P-1", "property": "magnetic ground state among collinear orders", "method": {"name": "r²SCAN+U (U = 1 eV on Cr and 1.4 eV on Ti)", "program": "dft", "known_error": "On oxides and halides with a U in our tests, it told rightly whether a magnet has a net moment or is an antiferromagnet in 158 of 184, missed measured ordered moments by 0.3 μB on average, and gave an order to 10 of 11 that really have none."}, "notes": ["The moments are spins alone, and a site's is that within a sphere whose radius is about 0.4 of its atom's shortest bond.", "A label such as Cr1 counts that element's sites, in the structure's order.", "In our tests on oxides, the gap in r²SCAN with a U missed measured ones by 0.5 eV on average, and was about as often too wide as too narrow.", "With a U, an order of the d orbitals can distort a crystal far more than it really does."], "caution": "Some of these results are doubtful; see the notes after them.", "values": {"magnetic_order": "antiferromagnetic", "kind_of_order_is_decided_in_this_method": false, "net_moment_μB_per_formula_unit": 0.0, "site_moments_μB": {"Cr1": [2.41, -2.41], "Cr2": [2.44, -2.44], "Ti2": [0.63, -0.63], "Ti1": [0.06, -0.06]}, "list_of_orders_from_another_structure_or_filling": [{"order": "parallel spins", "energy_meV_per_magnetic_atom": 0}, {"order": "spins opposed in half of the Ti–Ti pairs at 2.88 Å, 1/4 of the Cr–Ti pairs at 3.02 Å, 1/4 at 3.04 Å, none at 3.52 Å, 1/4 at 3.72 Å and 1/4 at 3.74 Å", "energy_meV_per_magnetic_atom": 1.9}, {"order": "spins opposed in all of the Ti–Ti pairs at 2.88 Å, half of the Cr–Ti pairs at 3.02 Å, half at 3.04 Å, none at 3.52 Å, half at 3.72 Å and half at 3.74 Å", "energy_meV_per_magnetic_atom": 2.1}, {"order": "Cr opposed to Ti (spins opposed in none of the Ti–Ti pairs at 2.88 Å, all of the Cr–Ti pairs at 3.02 Å, all at 3.04 Å, all at 3.52 Å, all at 3.72 Å and all at 3.74 Å)", "energy_meV_per_magnetic_atom": 12.7}]}, "structure": {"cell": {"a": 5.026, "b": 5.701, "c": 7.045, "alpha": 70.37, "beta": 89.7, "gamma": 64.17}, "sites": [["Cr", "1a", 0, 0, 0], ["Cr", "1b", 0, 0, 0.5], ["Ti", "2i", 0.36, 0.2704, 0.2731], ["Ti", "2i", 0.3753, 0.2655, 0.7734], ["O", "2i", 0.0485, 0.6176, 0.1532], ["O", "2i", 0.1923, 0.008, 0.2483], ["O", "2i", 0.2553, 0.1692, 0.5427], ["O", "2i", 0.3463, 0.6326, 0.6559], ["O", "2i", 0.4126, 0.8533, 0.9346]], "relaxed_in": "r²SCAN+U (U = 1 eV on Cr and 1.4 eV on Ti)", "starting_structure": "a calculated one from the Materials Project"}, "ground_state": {"method": "r²SCAN+U", "program": "dft", "energy_above_hull_meV_per_atom": 0}, "notes_on_the_results": {"notes": ["By their coarse meshes of k-points, the list's energies can be several meV off.", "The runs in the list of orders had another structure, spin state or filling of the orbitals than the ground state, so their energies don't measure the coupling of its spins.", "The crystal's relaxation began in space group C2/c with 16 atoms in the primitive cell, and didn't keep that symmetry.", "The lowest calculated mixture of competing phases rests on the fitted energy of Cr, with which that metal's compounds are usually off by 0.1 eV for each of its atoms, and seldom by over 0.3. Alloys and other metal-rich compounds of Cr are left out in r²SCAN+U, and one of them might lower the mixture.", "The magnetic order is undecided, since the orders that were compared may have ended in different structures or states. The values are for the one that ends lowest. Spins are opposed in all of the Cr1–Ti2 pairs at 3.00 Å and in none at 3.04 Å. The spins form (100) layers 1.1 to 1.7 Å apart, three up and three down.", "This is the lowest state found from 21 collinear starts. The list's distances and energies, per magnetic atom, are from rougher runs with fewer k-points, on the structure to which parallel spins first relaxed. The order that ends lowest has none of Cr–Ti at 3.02 Å, all at 3.04 Å, none at 3.52 Å, none at 3.72 Å and all at 3.74 Å opposed. The comparison of the orders puts this state 12.3 meV per magnetic atom below parallel spins. The list leaves out further states, from +9.3 up. In the list, the states at 0 and +12.7 are metals. The atoms that count as magnetic here are all of the Cr and half of the Ti.", "This order ends lower than any in the list, after a relaxation that strains the crystal by up to 1.0% and shifts atoms by up to 0.09 Å.", "Parallel spins gain 64 meV per magnetic atom in a state that another run of the search reached, and that their final run lacks. The comparison of the orders is with that run. So the difference isn't counted as a coupling of the spins, and parallel ones may lie lower still.", "The electrons with a U may settle in several states, and this is the lowest that a search found in this cell. The orbitals with a U have less symmetry than the starting structure, and the atoms were free to follow."]}}